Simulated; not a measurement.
{"formula": "Sc3Ni8Rh", "space_group": "R3m", "property": "relaxed structure and formation energy", "method": {"name": "r²SCAN", "program": "dft", "known_error": "On magnetic metals in our tests, it missed measured formation enthalpies by 0.08 eV per atom and volumes by 2% on average. Its competing phases and elements may have used any of our builds. Put on one zero, their energies agreed within 0.13 meV per atom in nine of ten, but about one magnetic run in fifty ended in another state."}, "notes": ["A learned potential took the relaxation's first steps, and DFT finished it. No distortion of lower symmetry was looked for, except any that an order of spins or orbitals brings, so the crystal may be unstable against one.", "The hull is built from a list of measured and predicted phases of these elements, in the same method. Most of those were relaxed by a learned potential and then loosely by DFT, which in a few left the potential's cell as it was.", "In our tests the cohesive energies of 22 transition metals missed by 0.4 eV per atom on average, and a compound carries its elements' errors in proportion.", "The states at the Fermi level are averaged over about 0.1 eV.", "A label such as Sc1 counts that element's sites, in the structure's order.", "The formation energy is relative to hcp Sc (ferromagnetic in r²SCAN, unlike the real metal; the moments lower that metal by about 40 meV per Sc atom), ferromagnetic fcc Ni and fcc Rh.", "Our list of phases has no other structure of this formula, so none was compared.", "The calculation leaves out spin–orbit coupling, which is strong on Rh, and can change or remove the moments, and with them the order and any gap."], "caution": "Some of these results are doubtful; see the notes after them.", "values": {"formation_energy_eV_per_atom": -0.42, "energy_above_hull_meV_per_atom": 34, "cohesive_energy_eV_per_atom": 4.98, "band_gap_eV": 0.0, "states_at_fermi_level_per_eV_per_atom": 0.82, "unenhanced_sommerfeld_coefficient_mJ_per_K2_per_mol_of_atoms": 1.94, "density_g_per_cm3": 7.55, "volume_Å3_per_atom": 12.97, "magnetic_order": "ferromagnetic", "kind_of_order_is_decided_in_this_method": true, "net_moment_μB_per_formula_unit": 2.51, "dimensions_of_bonding": 3, "is_polar": true, "nearest_neighbours_Å": {"Ni–Ni": 2.36, "Sc–Ni": 2.67, "Ni–Rh": 2.72}, "neighbours": {"Sc1": "12 Ni (3 at 2.67, 3 at 2.78 and 6 at 2.90 Å), 3 Rh at 2.85 Å and 1 Sc at 3.09 Å", "Sc2": "12 Ni (6 at 2.80, 3 at 2.81 and 3 at 2.83 Å) and 4 Sc (3 at 3.04 and 1 at 3.09 Å)", "Sc3": "12 Ni (6 at 2.68, 3 at 2.86 and 3 at 3.04 Å), 1 Rh at 2.79 Å and 3 Sc at 3.04 Å", "Ni1": "6 Ni (3 at 2.39 and 3 at 2.40 Å), 3 Sc at 2.78 Å and 3 Rh at 2.79 Å [icosahedron]", "Ni2": "6 Ni (3 at 2.40 and 3 at 2.41 Å) and 6 Sc (3 at 2.81 and 3 at 2.86 Å) [icosahedron]", "Ni3": "6 Ni (4 at 2.39 and 2 at 2.40 Å), 1 Rh at 2.72 Å and 5 Sc (2 at 2.80, 2 at 2.90 and 1 at 3.04 Å) [icosahedron]", "Ni4": "6 Ni at 2.36 to 2.42 Å, 4 Sc (1 at 2.67, 2 at 2.68 and 1 at 2.83 Å) and 2 Rh at 2.87 Å [icosahedron]", "Rh": "12 Ni (3 at 2.72, 3 at 2.79 and 6 at 2.87 Å) and 4 Sc (1 at 2.79 and 3 at 2.85 Å)"}, "lowest_mixture_of_other_formulas": [{"formula": "ScNi4", "space_group": "C2/m", "share_of_atoms": 0.833, "formation_energy_eV_per_atom": -0.329, "structure_is_by_analogy": true}, {"formula": "ScRh", "space_group": "Pm-3m", "share_of_atoms": 0.167, "formation_energy_eV_per_atom": -1.075, "structure_is_from": "the Materials Project"}], "energy_above_that_mixture_meV_per_atom": 34}, "structure": {"cell": {"a": 4.786, "c": 23.528}, "sites": [["Sc", "3a", 0, 0, 0], ["Sc", "3a", 0, 0, 0.1312], ["Sc", "3a", 0, 0, 0.5183], ["Ni", "3a", 0, 0, 0.3198], ["Ni", "3a", 0, 0, 0.8198], ["Ni", "9b", 0.1667, 0.8333, 0.403], ["Ni", "9b", 0.1687, 0.8313, 0.9031], ["Rh", "3a", 0, 0, 0.637]], "relaxed_in": "r²SCAN", "before_relaxation": {"source": "a calculated one from the Alexandria database", "space_group": "R3m", "cell": {"a": 4.835, "c": 23.698}, "sites": [["Sc", "3a", 0, 0, 0], ["Sc", "3a", 0, 0, 0.1311], ["Sc", "3a", 0, 0, 0.5182], ["Ni", "3a", 0, 0, 0.3202], ["Ni", "3a", 0, 0, 0.82], ["Ni", "9b", 0.1665, 0.8335, 0.4034], ["Ni", "9b", 0.1683, 0.8317, 0.9029], ["Rh", "3a", 0, 0, 0.6366]]}}, "notes_on_the_results": {"notes": ["The relaxed crystal is itself among the listed phases, one from Alexandria.", "DFT often gives a metal weak moments that the real one lacks, so this one's may not be real."]}, "run_times": {"relaxation_and_ground_state": ["The learned potential PET-OMat, first guess at the structure, which DFT may not use (12 atoms): 9 s on 4 vCPUs (AMD EPYC).", "r²SCAN single point, 14 runs (12 atoms): from 16 s (64 k-points, spin-polarised) to 47 s (256 k-points, spin-polarised, light settings) on 4 vCPUs (AMD EPYC), summing to 7.6 min.", "r²SCAN single point (12 atoms, 784 k-points, spin-polarised): 34 s on 16 vCPUs (AMD EPYC).", "r²SCAN relaxation, 2 runs (12 atoms, 256 k-points, 4 steps): 15 s and 20 s (spin-polarised) on 16 vCPUs (AMD EPYC).", "r²SCAN single point with band energies (12 atoms, 784 k-points, bands at 154 k-points, spin-polarised): 48 s on 16 vCPUs (AMD EPYC).", "Together these used 62 vCPU-minutes."]}}